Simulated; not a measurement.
{"material": "amorphous Ti₀.₉Dy₀.₁O₁.₉₅ on GaN", "family": "amorphous insulators on GaN and silicon carbide", "design": {"channel": "GaN", "host": "Ti", "guest": "Dy", "share": 0.1, "nitrogen": 0}, "what": "one cell of amorphous Ti₀.₉Dy₀.₁O₁.₉₅", "formula": "Dy4Ti32O70", "method": "Quenched from the melt with the learned potential PET-MAD, which also gave the vibrations, and relaxed with its cell in r²SCAN (our DFT code). The gap with vibrations is from one snapshot, so its difference from the gap at rest is noisy. A gap is at Γ. It passes over one filled level for every 20 anions, and up to as many empty ones that are spread over fewer than ten atoms. The number of empty levels that are passed over is 0 in r²SCAN, 0 in HSE06, and in dielectric-dependent PBE0 0 at rest and 4 in the snapshot. So those four gaps may not all end on the same level. With no empty level passed over in each, and the same filled ones, the gaps would be 3.35, 4.54, 5.04 and 4.43 eV. Our DFT code is version 0.2.0, and VASP is version 6.6.1, in our patched build r10. PET-MAD gives forces in two ways, as the gradient of its energy and by a quicker direct prediction, which needn't agree with it. This cell was quenched with the gradient, and the glasses in the method's own check against measurements with the direct forces. The optical permittivity is from r²SCAN in VASP.", "check_against_measurements": {"summary": "Barriers for holes were compared with 18 photoemission values from three groups, mostly of simple oxides on GaN. A change of insulator within one group's values was 0.63 eV off, against 1.03 eV for predicting no change, but among the metal oxides alone it was hardly better than predicting no change. Barriers for electrons failed the same check (1.6 eV off, no better than no change), and oxynitrides, the interface's own dipole and the other properties are unchecked.", "properties": {"barrier for holes": {"bar": "missed, with an error in a change of 0.63 eV, where 0.5 was allowed and predicting no change gives 1.03", "least_change_taken_as_resolved": "0.65 eV"}}, "failed": {"barrier for electrons": "an error in a change of 1.63 eV, against a bar of 0.50 and 1.60 for predicting no change"}}, "known_limit": "Against 12 measured cases on GaN and SiC, ten of this method's conduction edges were within about 0.8 eV, as often high as low. MgO's was about 3 eV too low, and that of an oxide of Al and Ti 1.5 eV too high. So a change in the barrier for electrons between insulators was no better than predicting none. Where our DFT code holds a lanthanide's 4f shell in the core, it uses pslibrary's PAW files with an added f projector. That projector was set by agreement with VASP, so a repeat in VASP isn't wholly independent.", "caveats": ["The learned potential treated Dy as Y. DFT has Dy with its 4f shell in the core, so the edges leave out any 4f levels.", "By our own rule, a cell is partly crystallised if its cations' strongest Bragg peak is over half a perfect crystal's. Glassy ones have 0.15 to 0.4 of it, and some lie between.", "The hybrid's gaps of these glasses can miss those of real films by about 2 eV either way. Silica's is 9.9 eV against a measured 8.9 (Afanas'ev and Stesmans, 2000), and MgO's barriers on GaN are 2.3 eV for holes and 0.1 for electrons, against a measured 1.2 and 2.8 (Supardan and colleagues, 2019)."], "quench_ps": 14.1, "partly_crystallised": false, "density_g_cm3": 3.951, "optical_permittivity_zz": 4.497, "gap_ev": {"r2scan": 3.347, "hse06": 4.537, "dielectric_dependent_pbe0": 5.041, "dielectric_dependent_pbe0_with_vibrations": 4.844}, "cations": {"Dy": {"anions_around": 7.0, "median_bond_angstrom": 2.321}, "Ti": {"anions_around": 5.281, "median_bond_angstrom": 1.906}}, "largest_force_left_ev_angstrom": 0.053, "structure_from_learned_potential": {"lattice_angstrom": [[11.125, 0.0, 0.0], [0.0, 11.125, 0.0], [0.0, 0.0, 11.125]], "sites_fractional": [["O", 0.532, 0.5293, 0.5332], ["O", 0.009, 0.5509, 0.6833], ["O", 0.6627, 0.3292, 0.5116], ["O", 0.7013, 0.1353, 0.1941], ["O", 0.5942, 0.7918, 0.3628], ["O", 0.3343, 0.8966, 0.9004], ["Ti", 0.4185, 0.9135, 0.7387], ["Ti", 0.8002, 0.5274, 0.2537], ["Ti", 0.8311, 0.0478, 0.1756], ["Ti", 0.8286, 0.6389, 0.9839], ["Ti", 0.7491, 0.3866, 0.8389], ["Ti", 0.0843, 0.6729, 0.6421], ["Ti", 0.5121, 0.1817, 0.9094], ["O", 0.4415, 0.003, 0.209], ["O", 0.7184, 0.6675, 0.6261], ["O", 0.147, 0.7203, 0.0462], ["Ti", 0.534, 0.1286, 0.2257], ["O", 0.1518, 0.0954, 0.7982], ["O", 0.3018, 0.7306, 0.2397], ["Ti", 0.0354, 0.2237, 0.7818], ["O", 0.6854, 0.141, 0.6467], ["O", 0.7156, 0.4093, 0.199], ["Ti", 0.2415, 0.3205, 0.0099], ["Dy", 0.5415, 0.416, 0.1151], ["O", 0.1412, 0.581, 0.2689], ["O", 0.5454, 0.5951, 0.2382], ["O", 0.5615, 0.7992, 0.0835], ["O", 0.9062, 0.9187, 0.4288], ["O", 0.4641, 0.2542, 0.3187], ["Ti", 0.6709, 0.7714, 0.2036], ["Ti", 0.5236, 0.921, 0.4499], ["Ti", 0.3652, 0.5192, 0.5603], ["O", 0.0213, 0.2987, 0.1432], ["Ti", 0.2526, 0.6203, 0.1267], ["O", 0.8454, 0.4246, 0.5855], ["O", 0.352, 0.3759, 0.485], ["O", 0.1613, 0.8271, 0.4058], ["O", 0.3612, 0.4596, 0.2221], ["Ti", 0.2129, 0.6769, 0.3892], ["O", 0.1782, 0.4681, 0.0754], ["O", 0.5362, 0.8783, 0.6101], ["O", 0.9144, 0.0106, 0.0376], ["O", 0.3873, 0.5084, 0.7232], ["Ti", 0.2348, 0.0314, 0.9303], ["O", 0.1568, 0.0705, 0.3638], ["O", 0.1091, 0.8898, 0.888], ["O", 0.4802, 0.2768, 0.7657], ["Dy", 0.031, 0.4396, 0.5105], ["O", 0.0005, 0.814, 0.6806], ["O", 0.3291, 0.1606, 0.9527], ["Dy", 0.2585, 0.9258, 0.245], ["O", 0.1671, 0.0044, 0.0795], ["O", 0.625, 0.3321, 0.932], ["Ti", 0.3225, 0.3393, 0.3142], ["O", 0.3792, 0.652, 0.4421], ["O", 0.8325, 0.7093, 0.2962], ["O", 0.12, 0.2996, 0.9047], ["O", 0.8978, 0.1838, 0.4911], ["O", 0.8422, 0.2632, 0.771], ["O", 0.0219, 0.6645, 0.4632], ["Ti", 0.2457, 0.0097, 0.521], ["O", 0.7553, 0.9055, 0.1994], ["O", 0.7004, 0.7094, 0.883], ["O", 0.659, 0.1004, 0.9029], ["O", 0.3797, 0.3889, 0.9577], ["O", 0.7087, 0.5568, 0.4053], ["Ti", 0.7568, 0.0708, 0.7772], ["Ti", 0.4855, 0.4317, 0.825], ["Ti", 0.2327, 0.7569, 0.9053], ["Ti", 0.0536, 0.9553, 0.7315], ["O", 0.5001, 0.7693, 0.8029], ["O", 0.2535, 0.2398, 0.1729], ["Ti", 0.0187, 0.8831, 0.0485], ["Ti", 0.0393, 0.4599, 0.1899], ["O", 0.2014, 0.5695, 0.5373], ["Ti", 0.105, 0.2072, 0.2455], ["O", 0.0802, 0.0258, 0.575], ["Ti", 0.5445, 0.6295, 0.3881], ["O", 0.9341, 0.4557, 0.3275], ["O", 0.2036, 0.6874, 0.7685], ["O", 0.3643, 0.9281, 0.4257], ["Ti", 0.5299, 0.7031, 0.9569], ["O", 0.5491, 0.5427, 0.9548], ["O", 0.1425, 0.329, 0.3515], ["Ti", 0.791, 0.2623, 0.584], ["O", 0.4662, 0.0523, 0.7876], ["O", 0.5093, 0.2117, 0.0814], ["O", 0.0273, 0.8508, 0.21], ["O", 0.6443, 0.4558, 0.7333], ["O", 0.844, 0.4983, 0.8978], ["O", 0.9221, 0.7665, 0.9813], ["O", 0.328, 0.1336, 0.5552], ["Ti", 0.6617, 0.7744, 0.7311], ["O", 0.9273, 0.5446, 0.1164], ["O", 0.9318, 0.0609, 0.7693], ["O", 0.5727, 0.0688, 0.4205], ["Ti", 0.9623, 0.781, 0.3554], ["Ti", 0.9876, 0.0564, 0.436], ["Dy", 0.5036, 0.2176, 0.5483], ["O", 0.7419, 0.9131, 0.7437], ["O", 0.0668, 0.2937, 0.6498], ["O", 0.956, 0.1086, 0.2717], ["O", 0.2706, 0.9149, 0.6621], ["O", 0.357, 0.6678, 0.994], ["O", 0.7277, 0.6383, 0.1135], ["Ti", 0.701, 0.5103, 0.5643]]}, "structure_after_r2scan": {"lattice_angstrom": [[10.944, 0.291, -0.037], [0.291, 11.687, 0.164], [-0.037, 0.164, 10.86]], "sites_fractional": [["O", 0.5283, 0.541, 0.5383], ["O", 0.9972, 0.5689, 0.6819], ["O", 0.6563, 0.3277, 0.5317], ["O", 0.7231, 0.1145, 0.2368], ["O", 0.5774, 0.7777, 0.3422], ["O", 0.3392, 0.8962, 0.8845], ["Ti", 0.4265, 0.9037, 0.7192], ["Ti", 0.8035, 0.5398, 0.2525], ["Ti", 0.8497, 0.0184, 0.1935], ["Ti", 0.8282, 0.6407, 0.9794], ["Ti", 0.7656, 0.3814, 0.8579], ["Ti", 0.0703, 0.6856, 0.6362], ["Ti", 0.5119, 0.1835, 0.9427], ["O", 0.4735, 0.9834, 0.2484], ["O", 0.7285, 0.6435, 0.6191], ["O", 0.1417, 0.7401, 0.0351], ["Ti", 0.5575, 0.1139, 0.2603], ["O", 0.1174, 0.1053, 0.809], ["O", 0.299, 0.7524, 0.2329], ["Ti", 0.0584, 0.2581, 0.7932], ["O", 0.7069, 0.1471, 0.6609], ["O", 0.7355, 0.4229, 0.1964], ["Ti", 0.2478, 0.3437, 0.0477], ["Dy", 0.5482, 0.4029, 0.1276], ["O", 0.1583, 0.5928, 0.2697], ["O", 0.504, 0.5674, 0.2385], ["O", 0.5452, 0.7862, 0.0696], ["O", 0.8859, 0.9527, 0.3871], ["O", 0.4757, 0.2238, 0.3599], ["Ti", 0.6647, 0.7809, 0.1905], ["Ti", 0.5132, 0.9131, 0.4288], ["Ti", 0.361, 0.5277, 0.5691], ["O", 0.0508, 0.3365, 0.1369], ["Ti", 0.2528, 0.6496, 0.1202], ["O", 0.8515, 0.4208, 0.5745], ["O", 0.3537, 0.396, 0.4894], ["O", 0.1428, 0.8409, 0.3806], ["O", 0.3592, 0.395, 0.2196], ["Ti", 0.2046, 0.6938, 0.3881], ["O", 0.197, 0.4962, 0.0724], ["O", 0.5225, 0.8317, 0.5858], ["O", 0.9095, 0.0133, 0.0359], ["O", 0.3885, 0.4944, 0.7333], ["Ti", 0.2333, 0.027, 0.9198], ["O", 0.1543, 0.0804, 0.3672], ["O", 0.1047, 0.8961, 0.8719], ["O", 0.4939, 0.265, 0.7795], ["Dy", 0.0418, 0.4512, 0.519], ["O", 0.9909, 0.8289, 0.6634], ["O", 0.3623, 0.1159, 0.94], ["Dy", 0.2655, 0.9416, 0.2483], ["O", 0.1738, 0.9888, 0.0685], ["O", 0.6448, 0.3224, 0.9514], ["Ti", 0.3292, 0.312, 0.3496], ["O", 0.3688, 0.6627, 0.4471], ["O", 0.8239, 0.7238, 0.2978], ["O", 0.153, 0.3119, 0.9164], ["O", 0.8952, 0.1975, 0.482], ["O", 0.878, 0.2806, 0.7778], ["O", 0.0215, 0.6867, 0.4562], ["Ti", 0.2392, 0.0436, 0.5271], ["O", 0.735, 0.9076, 0.1651], ["O", 0.6931, 0.6865, 0.8726], ["O", 0.636, 0.0779, 0.9153], ["O", 0.3989, 0.3522, 0.9743], ["O", 0.6994, 0.5548, 0.395], ["Ti", 0.7076, 0.0284, 0.7734], ["Ti", 0.4966, 0.4149, 0.832], ["Ti", 0.2362, 0.7702, 0.8877], ["Ti", 0.0217, 0.9639, 0.727], ["O", 0.4898, 0.7514, 0.794], ["O", 0.2512, 0.211, 0.173], ["Ti", 0.0056, 0.882, 0.0261], ["Ti", 0.0536, 0.4858, 0.1915], ["O", 0.1941, 0.5815, 0.5404], ["Ti", 0.1036, 0.223, 0.2465], ["O", 0.0643, 0.039, 0.5745], ["Ti", 0.5284, 0.6255, 0.379], ["O", 0.9504, 0.4763, 0.329], ["O", 0.2042, 0.7046, 0.7503], ["O", 0.3492, 0.9464, 0.4393], ["Ti", 0.5321, 0.6833, 0.9507], ["O", 0.5382, 0.5253, 0.9621], ["O", 0.1489, 0.3224, 0.366], ["Ti", 0.799, 0.2673, 0.595], ["O", 0.5136, 0.0268, 0.7138], ["O", 0.5241, 0.2015, 0.1161], ["O", 0.9891, 0.8647, 0.1949], ["O", 0.654, 0.4437, 0.7444], ["O", 0.8477, 0.496, 0.9139], ["O", 0.9067, 0.7735, 0.9659], ["O", 0.3176, 0.1651, 0.5468], ["Ti", 0.647, 0.7483, 0.7085], ["O", 0.9383, 0.5713, 0.1161], ["O", 0.8802, 0.0225, 0.7781], ["O", 0.5882, 0.0402, 0.4482], ["Ti", 0.9488, 0.8016, 0.35], ["Ti", 0.9802, 0.0733, 0.4251], ["Dy", 0.517, 0.1912, 0.5787], ["O", 0.7172, 0.8788, 0.7255], ["O", 0.0979, 0.3145, 0.6527], ["O", 0.9672, 0.1261, 0.2536], ["O", 0.2739, 0.944, 0.6643], ["O", 0.3516, 0.6725, 0.9826], ["O", 0.7217, 0.6413, 0.1119], ["Ti", 0.6994, 0.5008, 0.5606]]}, "run_times": ["r²SCAN and HSE06 on the channel's crystal in our DFT code (4 atoms): 11 s on 16 vCPUs (Intel Xeon).", "melt and quench of the insulator on the channel with PET-MAD, 10 runs (286 atoms): 1,099 to 1,858 s each on 16 vCPUs (AMD EPYC).", "r²SCAN relaxation of the stack in our DFT code, 10 runs (376 atoms): 395 to 1,068 s each on 16 vCPUs (AMD EPYC, Intel Xeon).", "melt, quench and vibrations of the glass with PET-MAD, on its energy's gradient, 6 runs (106 atoms): 3,571 to 3,688 s each on 4 vCPUs (AMD EPYC).", "r²SCAN relaxation of the glass in our DFT code, 6 runs (106 atoms): 154 to 580 s each on 16 vCPUs (AMD EPYC).", "levels of the glass in our DFT code, once with HSE06 and twice with dielectric-dependent PBE0, 6 runs (106 atoms): 345 to 562 s each on 16 vCPUs (AMD EPYC, Intel Xeon)."]}